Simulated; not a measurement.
{"fragment": "SiH4", "formula": "SiH4", "covered_by": "I*, 10 in the cell, or 6.5 a nm²", "face": "TaSi₂(10-12)", "about": "Part of a network of reactions for the thermal atomic layer deposition of TaSi2 on itself. The slab was cut from the crystal at rev-vdW-DF2's lattice (a = 4.800, c = 6.586 Å), and is 7.6 Å thick, with its lowest 52% of atoms held and Si outermost. In rev-vdW-DF2 it had the lowest surface energy of 24 endings of 6 low-index faces that aren't polar, each in its smallest cell, at chemical potentials midway between those of the film's equilibria with its two neighbouring solids. In rev-vdW-DF2's tests of this slab with Cl, CO and an adatom, a finer k-mesh than the energies' moved an energy of adsorption by up to 0.009 eV (0.6%), a wider cell (where the site was the same) by 0.01 eV (0.7%), and more held layers by 0.06 eV (3.8%), where the percentages are of those energies' mean size.", "method": "Plane-wave PAW DFT in our DFT code. rev-vdW-DF2 made the structures and vibrations, from starts that learned potentials proposed, and r²SCAN+rVV10, optB88-vdW and RPBE are single points on those structures. optB88-vdW is close kin to rev-vdW-DF2, so their agreement shows little. RPBE has no dispersion, so it binds large fragments too weakly, to the slab and to each other. A star marks what is adsorbed. Energies are electronic, with no zero-point energy unless they say so. PET-MAD ran with D3 dispersion. The slab is Ta27Si60, with its lowest 45 atoms held, in a cell of 1.53 nm² by 27.5 Å, with a dipole correction. Its k-mesh is 2×2 shifted for structures and 3×3 shifted for energies, which are extrapolated from a Gaussian smearing of 0.2 eV. Each energy had a search for lower electronic states. rev-vdW-DF2's also tested for a magnet, and the other methods have spin only where it found one. In a bond or a structure the slab's atoms are marked (s) and the layer's (l), and z is from the slab's highest atom under the layer alone. Atoms count as bonded within 1.22 times the sum of their covalent radii plus 0.1 Å, and hollows of different stacking aren't told apart. Wavenumbers are with the slab held still, so by the reduced mass the stretch of a bond to one of its atoms is too low, by up to about half where that atom is much the lighter. The layer is held still too, so the stretch of a heavy atom's bond to one of its light atoms can be several times too low. The layer's copies are spectators, and whatever the equation names is added to them. Every structure has that same count, which stay whole on the slab but are arranged anew, and its energy is taken against the layer alone, as its own search arranged it, which needn't be the lowest way. What is added can squeeze the spectators into the rest of a small cell, which can cost more than on a wide face at this coverage. Only a metal atom that is added, bare or in a complex, may bond to spectators, and not if one of its ligands is their like. Any other bond to one counts as another species, and so as another step. Whether such a layer would form, or last at a process's temperature, isn't tested here.", "the_layer_alone_in_rev-vdW-DF2": {"copies_by_their_bonds": {"I to 1 Si and 1 Ta": 5, "I to 1 Si": 4, "I to 1 Ta": 1}, "it_rebuilds_the_face": "It moves atoms of the slab by up to about 0.8 Å."}, "known_errors": ["Against 9 binding energies of H, O and small molecules on Ru, Rh and Ir, derived from measurements, the mean absolute error was 0.33 eV (29% of the mean size) in rev-vdW-DF2, 0.49 (43%) in r²SCAN+rVV10, 0.33 (29%) in optB88-vdW and 0.29 (25%) in RPBE. In rev-vdW-DF2, all of them were too strong. RPBE's error is mostly that of NH₃ and two alkanes, which it binds too weakly or not at all. In rev-vdW-DF2, 7 differences between them of over 0.2 eV (0.61 on average) were 25% off, and 100% had the right sign. So rev-vdW-DF2 missed our pass mark (0.2 eV and 25%, with differences under 50% off and 85% right in sign). Trends between faces are barely tested. No measured case had a halogen, a precursor or a large ligand, or was on Mo or a compound.", "That check is of clean faces. Among spectators only two values were checked, water's binding among O on Ru and CO's barrier to burning among O on Rh (with 0.44 of a layer, against the measured 0.5), and the mean absolute error was 0.18 eV (20% of the mean size) in rev-vdW-DF2, 0.33 (37%) in r²SCAN+rVV10, 0.18 (21%) in optB88-vdW and 0.27 (30%) in RPBE. These are too few for a pass.", "A lower arrangement may exist. A fragment that is no step's reactant has seldom had such a start.", "Of 161 random states and tops on covered faces, a search twice as long from another seed found one lower by over 0.1 eV for 29 (18%), by 1.12 eV at most, and only a higher one for 25. It found one for 1 of the 2 that had none.", "In 14 random cases with no spin in the narrower cells, VASP's r²SCAN+rVV10 gave the saddles' heights over their two ends within 0.008 eV of this program's on average (1.0% of their mean size), and 0.04 eV at worst."], "search": "The learned potential PET-MAD relaxed 112 starts, and then 64 changes to the lowest. The starts brought the free molecule down onto the layer or into a hole in it, or took its poses from the clean face, so a lower form may lie behind a barrier. One more had DFT's state on the clean face, held while the spectators settled. Some were set aside, as two spectators came within bonding distance (13 starts); it bonded to a spectator (6 starts); it broke up (1 start); a spectator rose out of contact with the slab (1 start). Another learned potential relaxed the lowest again. DFT relaxed 7 of the proposed structures.", "reaction": "SiH4(g) → SiH4*", "its_energy_eV": {"covered": {"rev-vdW-DF2": -0.22, "r²SCAN+rVV10": -0.26, "optB88-vdW": -0.23, "RPBE": 0.05, "range": "0.31 eV, 163% of their mean size (0.04 eV without RPBE)", "signs": "differ, but only by RPBE's"}, "clean": {"rev-vdW-DF2": -0.81, "r²SCAN+rVV10": -0.91, "optB88-vdW": -0.65, "RPBE": -0.19}}, "rise_from_the_clean_face_eV": {"rev-vdW-DF2": 0.6, "r²SCAN+rVV10": 0.65, "optB88-vdW": 0.42, "RPBE": 0.25, "range": "0.40 eV, 83% of their mean size (0.23 eV without RPBE)", "signs": "agree"}, "entrance": {"about": "A rough estimate of what it costs to get through the layer. PET-MAD pressed the molecule through the layer onto the slab and lifted it off in several ways, and DFT relaxed only the highest point of the lowest one or two, with the height of its centre held and springs that keep its bonds from stretching far, which can raise it. A point whose layer then moved by over 0.8 Å is passed over, so the easiest way in may be lower. It lay 1.8 Å from the slab. That is no saddle, it includes any rearranging of the layer, and the factor has no entropy. In rev-vdW-DF2 it takes 1.6 eV/Å to hold it there, so it's on a steep slope, and the top lies elsewhere.", "above_the_free_molecule_eV": {"rev-vdW-DF2": 1.34, "r²SCAN+rVV10": 1.29, "optB88-vdW": 1.51, "RPBE": 2.5, "range": "1.21 eV, 73% of their mean size (0.22 eV without RPBE)", "signs": "agree"}, "°C": [200, 300, 400], "log10_Boltzmann_factor": {"rev-vdW-DF2": [-14.3, -11.8, -10.0], "r²SCAN+rVV10": [-13.8, -11.4, -9.7], "optB88-vdW": [-16.1, -13.3, -11.3], "RPBE": [-26.6, -22.0, -18.7], "range": [12.8, 10.6, 9.0], "range_without_RPBE": [2.3, 1.9, 1.6]}}, "in_rev-vdW-DF2": {"bonded": "it lies clear of the slab", "bonded_on_the_clean_face": "Si to 1 Si and 2 Ta; H to 1 Ta (×2)", "bonds_to_the_slab_Å": "none, and the nearest contact is 5.04 Å", "own_bonds_Å": {"Si1–H2": 1.49, "Si1–H3": 1.49, "Si1–H4": 1.49, "Si1–H5": 1.49}, "bader_charge_e": -0.01, "bader_charges_e": {"Si1": 2.62, "H2": -0.66, "H3": -0.65, "H4": -0.66, "H5": -0.66}, "work_function_eV": {"the_layer_alone": 4.92, "with_it": 4.88}, "wavenumbers_cm-1": "34 43 61 86 95 120 882 884 889 945 948 2161 2168 2176 2182", "to_the_nearest_spectators_Å": ["H4–I(l) 3.69", "H2–I(l) 3.76", "Si1–I(l) 4.13"], "structure_Å": "Si1 0.00 0.00 5.26; H2 -0.63 -1.22 4.69; H3 -1.02 1.08 5.37; H4 1.11 0.44 4.37; H5 0.54 -0.32 6.61; I(l) 3.09 1.64 1.49; I(l) -2.36 -3.40 2.15; I(l) 0.22 -1.21 1.32"}, "notes": ["SiH4* is bound differently on the clean face (Si to 1 Si and 2 Ta; H to 1 Ta (×2)), so the two faces' values are of unlike states."], "doubts": ["Some of these results are doubtful; see the notes after them."], "notes_on_the_results": {"doubts": ["SiH4*, with the layer, moves an atom of the slab by about 0.88 Å, so it doesn't simply lie on the face as that was cut.", "In rev-vdW-DF2 2 of 7 starts of SiH4* didn't stay as they were. The lowest of those bonded to a spectator, or changed or pushed off one, 0.02 eV below the given state, which may be short-lived.", "In rev-vdW-DF2 2 of 4 starts of SiH4* on the clean face didn't stay as they were. The lowest of those became SiH3* + H*, 0.23 eV above the given state, which may be short-lived."]}, "run_times": ["a search for a fragment's layers with the learned potential PET-MAD (103 atoms): 1,424 s on 16 vCPUs (AMD EPYC).", "anneals by molecular dynamics, and relaxations with a learned potential, and not DFT (97 atoms): 120 s on one shared H100.", "relaxations with a learned potential, and not DFT, 2 runs (97 to 102 atoms): 1 s each on one shared H100.", "rev-vdW-DF2 relaxation of a slab in our DFT code, 12 runs (97 to 102 atoms): 117 to 870 s each on 16 vCPUs (AMD EPYC, Intel Xeon).", "rev-vdW-DF2 single point on a slab in our DFT code, with a search for lower electronic states, 7 runs (97 to 102 atoms): 39 to 442 s each on 16 vCPUs (AMD EPYC).", "a search for a fragment's poses with the learned potential PET-MAD (92 atoms): 251 s on 16 vCPUs (AMD EPYC).", "a search for a fragment's poses among spectators with the learned potential PET-MAD (102 atoms): 1,128 s on 16 vCPUs (Intel Xeon).", "a search for spectators' places around a held fragment with the learned potential PET-MAD (102 atoms): 205 s on 16 vCPUs (Intel Xeon).", "r²SCAN+rVV10 single point on a slab in our DFT code, with a search for lower electronic states, 4 runs (97 to 102 atoms): 220 to 335 s each on 16 vCPUs (AMD EPYC, Intel Xeon).", "optB88-vdW single point on a slab in our DFT code, with a search for lower electronic states, 4 runs (97 to 102 atoms): 86 to 115 s each on 16 vCPUs (AMD EPYC, Intel Xeon).", "RPBE single point on a slab in our DFT code, with a search for lower electronic states, 4 runs (97 to 102 atoms): 93 to 148 s each on 16 vCPUs (AMD EPYC, Intel Xeon).", "rev-vdW-DF2 force constants of an adsorbate by finite differences in our DFT code (102 atoms): 691 s on 16 vCPUs (AMD EPYC).", "rev-vdW-DF2 relaxation with a molecule's height held in our DFT code, with the learned potential PET-MAD choosing the steps, 2 runs (102 atoms): 82 to 369 s each on 16 vCPUs (AMD EPYC, Intel Xeon)."]}